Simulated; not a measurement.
{"formula": "La2O2Se", "space_group": "P-3m1", "property": "point defect", "of": {"defect": "O vacancy"}, "method": {"name": "HSE06 supercell at one k-point, with the atoms held where r²SCAN left them after a search in PBEsol, and corrected for its size", "program": "VASP 6.6.1, with our DFT code for the band gap and the permittivities, and pydefect 0.10.1 for the correction", "known_error": "Seven anion vacancies' levels were 0.5 eV from measured ones on average."}, "notes": ["Charges from +2 to 0 were calculated, in a supercell of 50 atoms whose images lie 10.1 Å apart. There, at one mean-value k-point, away from Γ, VASP relaxed five defect structures with PBEsol, and then, with r²SCAN, the best at each charge that the defect held. A relaxation stops, often at its first step in the second functional, once it is predicted to gain under 4 meV more in the first or 8 meV in the second, and that gain is counted. One that runs out of steps may have up to 50 meV left. The size correction (after Kumagai and Oba) uses a static permittivity of 15.7 to 16.2 by axis.", "The remaining notes are on the crystal's structure and ground state.", "The gap in r²SCAN is typically 20 to 30% too narrow, by our tests."], "caution": "Some of these results are doubtful; see the notes after them.", "structure": {"cell": {"a": 4.093, "c": 7.172}, "sites": [["La", "2d", "1/3", "2/3", 0.2885], ["O", "2d", "1/3", "2/3", 0.6236], ["Se", "1a", 0, 0, 0]], "relaxed_in": "r²SCAN", "starting_structure": "a measured one from the Crystallography Open Database"}, "values": {"host_band_gap_eV": 3.38, "stable_charges": [2, 1, 0], "further_charges_may_be_stable": true, "transition_levels": [{"charges": "+2/+1", "above_valence_band_eV": 1.67, "below_conduction_band_eV": 1.71}, {"charges": "+1/0", "above_valence_band_eV": 2.67, "below_conduction_band_eV": 0.71}]}, "ground_state": {"method": "r²SCAN", "program": "our DFT code", "energy_above_hull_meV_per_atom": 0, "magnetic_order": "none"}, "notes_on_the_results": {"notes": ["VASP then ran HSE06 on three of the defect's structures and on the perfect cell, with the atoms held. Those are the states that were stable in r²SCAN or might become so, and the hybrid hasn't tested any other charge. The valence-band top is the perfect cell's highest level, moved by r²SCAN's step from its k-point to the true top, and the gap of 3.4 eV is HSE06's by our DFT code.", "As the Fermi level rises through the gap, the defect's charge goes from +2 to +1, then 0. (+2/+1) lies 1.67 eV above the valence-band top and 1.71 eV below the conduction-band bottom. (+1/0) lies 2.67 eV above the valence-band top and 0.71 eV below the conduction-band bottom. No negative state was found to be stable in the gap.", "Counting from the valence-band top, the study from r²SCAN's energies, in the same gap, has (+2/+1) at 1.62 eV; (+1/0) at 2.63 eV.", "At a charge of +2, its 4 nearest La (at first 2.40 to 2.45 Å away) move about 0.25 Å outwards. At a charge of +1, with one unpaired electron and 86% of the atoms' spin on four La, its 4 nearest La (at first 2.40 to 2.45 Å away) move about 0.15 Å outwards. At a charge of 0, its 4 nearest La (at first 2.40 to 2.45 Å away) move about 0.1 Å outwards.", "Much of the conduction-band bottom lies on La, whose 4f levels r²SCAN misplaces, so the defect's levels are less sure than usual. No run was made at a negative charge, since the search stops where PBEsol shows no level of the defect's own for more electrons, so such a state isn't ruled out.", "HSE06 often makes so wide a gap too narrow, by a few tenths of an eV or, in the widest, by over 2 eV, so levels may lie further from one edge or both than is given, and one just inside the true gap may be missed."]}, "run_times": {"this_property": ["Our DFT code, r²SCAN single point (5 atoms, 144 k-points): 4 s on 4 vCPUs (Intel Xeon 6975P-C).", "Our DFT code, HSE06 single point (5 atoms, 144 k-points): 18 s on 16 vCPUs (AMD EPYC).", "Our DFT code, r²SCAN single point with band energies (5 atoms, 196 k-points, bands at 4 k-points): 6 s on 4 vCPUs (Intel Xeon Platinum 8375C).", "Our DFT code, r²SCAN DFPT Γ-point phonons, permittivity and Born charges with their ground state (5 atoms, 196 k-points, further k-points of its own for the field's response): 12 s on 16 vCPUs (AMD EPYC).", "pydefect, finite-size charge corrections, 7 runs: 2 to 4 s each on 4 vCPUs, summing to 17 s.", "Its runs, timed or not, include those on the perfect crystal, and the semilocal search for the defect's structures."]}}